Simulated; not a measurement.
{"formula": "Ag2OsCl4F2", "space_group": "C2/m", "property": "refractive index and optical absorption", "method": {"name": "r²SCAN+rVV10 by independent particles, moved to HSE06's gap, without excitons, local fields, phonons or spin–orbit coupling", "program": "dft", "known_error": "We have no test on magnets, and in our tests on 54 other crystals with direct gaps over 1.2 eV, it missed the refractive index measured below the gap by 3% on average."}, "notes": ["In a magnet one shift for all transitions is crude, and those within an ion's own shell, which colour many such crystals, are missing. Local fields would lower the index and the absorption most for light polarised perpendicular to its layers. In our tests on four layered semiconductors, that index less the one within the layers was 0.2 to 0.6 too high, so a large birefringence may be half the real one, and a small one many times too small or of the wrong sign. If p, d or f levels of Os form a band edge, spin–orbit coupling mixes them, which can brighten a weak or forbidden transition, though not one that parity forbids, and can shrink the spread between polarisations.", "Spin–orbit coupling, which is left out, may change the gap and this spectrum.", "The onsets share the error of HSE06's gap. In our one test on a magnet of a 4d or 5d metal HSE06's gap was about 2 eV wider than the measured one, and in 44 magnetic insulators of 3d metals it missed by 0.7 eV on average.", "The remaining notes are on the crystal's structure and ground state.", "Without a U, the gap in r²SCAN+rVV10 of a compound with moments on an open d shell can be several times too narrow.", "With spin–orbit coupling a gap in r²SCAN+rVV10 is usually too narrow, so it needn't be nearer the real one than the gap without.", "The magnetic orders were compared without spin–orbit coupling, which is strong on Os, and can change which is lowest.", "r²SCAN+rVV10 can choose the wrong magnetic order, or give one to a crystal that really has none."], "structure": {"cell": {"a": 9.86, "b": 7.952, "c": 5.247, "beta": 97.7}, "sites": [["Ag", "4i", 0.3708, 0, 0.8581], ["Os", "2a", 0, 0, 0], ["Cl", "8j", 0.1357, 0.2012, 0.2361], ["F", "4i", 0.1228, 0, 0.7497]], "relaxed_in": "r²SCAN+rVV10", "starting_structure": "a calculated one from the Alexandria database"}, "values": {"refractive_index_at_long_wavelengths": 2.0, "electronic_permittivity": 4.0, "refractive_index_at_589_nm": 2.1, "refractive_index_at_589_nm_by_polarisation": {"at 22° from c": 1.87, "at 30° from a": 2.12, "along b": 2.3}, "birefringence_at_long_wavelengths": 0.371, "birefringence_at_589_nm": 0.426, "abbe_number": null, "onset_of_direct_absorption_at_1_per_μm_eV": 2.75, "onset_above_band_gap_eV": 0.27, "onset_of_direct_absorption_at_10_per_μm_eV": 2.9, "direct_absorption_at_589_nm_per_μm": 0, "efficiency_of_an_ideal_solar_cell_0.5_μm_thick_by_direct_absorption_percent": 7.8}, "ground_state": {"method": "r²SCAN+rVV10", "program": "dft", "energy_above_hull_meV_per_atom": 74, "magnetic_order": "antiferromagnetic"}, "notes_on_the_results": {"notes": ["Every transition is moved up by 1.18 eV, which makes the least direct gap 2.58 eV, as in HSE06. The band gap in HSE06 is 2.48 eV, and without phonons nothing is absorbed between the two.", "The transition across r²SCAN+rVV10's least direct gap is forbidden or nearly so: its Kane energy 2|p|²/m is under 0.01 eV. The first transition at that point whose mean Kane energy is 1 eV or more lies 1.89 eV higher.", "Some polarisation reaches 1 per μm at 2.64 eV, and at 2.80 eV all of them do, a spread of 0.16 eV. The first polarisation lies along b and the last at 11° from c, 90° apart.", "Up to 10 eV, the mean ε₂, smoothed by 0.1 eV, has 5 peaks, of which the lowest in energy and the most prominent are 1.4 at 3.0 eV, 3.6 at 4.5 eV, 3.7 at 6.0 eV and 3.8 at 7.1 eV.", "The mean index rises by 0.1297 from 656 to 486 nm, for an Abbe number of 8.5, which doesn't count, since the crystal absorbs at or near those wavelengths.", "Sunlight (AM1.5G) offers 6.4 mA/cm² above the band gap of 2.48 eV, of which a film 500 nm thick on a mirror, with no reflection at its front, absorbs 3.9 by direct transitions. With only the radiative loss of a perfect absorber with that gap, a film's efficiency would be 7.8%."]}, "run_times": {"this_property": ["HSE06 single point with band energies (18 atoms, 18 k-points, bands at 7 k-points, spin-polarised): 70 s on 16 vCPUs (Intel Xeon).", "r²SCAN+rVV10 single point with independent-particle optics (18 atoms, 108 k-points, 182 bands, k·p interpolation between the k-points, spin-polarised): 1.9 min on 16 vCPUs (Intel Xeon).", "r²SCAN+rVV10 single point with independent-particle optics (18 atoms, 108 k-points, 1 k-point for the optics, 37 empty bands, spin-polarised): 43 s on 16 vCPUs (Intel Xeon).", "Together these used 60 vCPU-minutes."]}}